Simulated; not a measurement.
{"formula": "ZnIn2S4", "space_group": "P-3m1", "property": "electronic permittivity and Born charges", "method": {"name": "HSE06 perturbation theory, with the ions held, on the structure from r²SCAN+rVV10", "program": "dft", "known_error": "In our tests of HSE06 on 19 crystals without moments, the electronic permittivity was typically 2% from the measured one, and at worst 35% too low."}, "notes": ["The indices and the reflectance, at normal incidence, hold well below the gap and above the vibrations, and the polarisability is by Clausius and Mossotti's relation. A single permittivity is a mean over directions, and the single index and the reflectance follow from the mean electronic permittivity. The principal indices are listed lowest first, and the birefringence is their spread.", "Tensors have x along a and y in the plane of a and b, and a Born tensor is that of the atom at its site's listed position, with a row for each direction of the field. An element's sites are numbered in the structure's order.", "The structure's stability wasn't tested in HSE06.", "The remaining notes are on the crystal's structure and ground state.", "A real form can lie above another if it is made at high pressure or temperature. DFT can also misrank two forms, as r²SCAN puts rutile above anatase, and hcp Co above bcc."], "caution": "Some of these results are doubtful; see the notes after them.", "structure": {"cell": {"a": 3.883, "c": 24.776}, "sites": [["Zn", "2d", "1/3", "2/3", 0.0421], ["In", "2c", 0, 0, 0.2316], ["In", "2d", "1/3", "2/3", 0.6068], ["S", "2d", "1/3", "2/3", 0.1835], ["S", "2d", "1/3", "2/3", 0.4388], ["S", "2d", "1/3", "2/3", 0.703], ["S", "2d", "1/3", "2/3", 0.9384]], "relaxed_in": "r²SCAN+rVV10", "starting_structure": "a measured one from the Crystallography Open Database"}, "values": {"electronic_permittivity": 5.68, "refractive_index": 2.38, "principal_refractive_indices": [2.305, 2.423, 2.423], "birefringence": 0.118, "reflectance_below_the_gap": 0.167, "electronic_polarisability_Å3_per_formula_unit": 23.5, "electronic_permittivity_tensor": [[5.87, 0, 0], [0, 5.87, 0], [0, 0, 5.31]], "born_charges_e": [{"site": "Zn", "mean": 1.98, "tensor": [[2.1, 0, 0], [0, 2.1, 0], [0, 0, 1.75]]}, {"site": "In1", "mean": 3.23, "tensor": [[3.9, 0, 0], [0, 3.9, 0], [0, 0, 1.9]]}, {"site": "In2", "mean": 2.61, "tensor": [[2.83, 0, 0], [0, 2.83, 0], [0, 0, 2.17]]}, {"site": "S1", "mean": -1.93, "tensor": [[-2.44, 0, 0], [0, -2.44, 0], [0, 0, -0.9]]}, {"site": "S2", "mean": -2.02, "tensor": [[-2.44, 0, 0], [0, -2.44, 0], [0, 0, -1.19]]}, {"site": "S3", "mean": -1.87, "tensor": [[-1.83, 0, 0], [0, -1.83, 0], [0, 0, -1.95]]}, {"site": "S4", "mean": -2.0, "tensor": [[-2.11, 0, 0], [0, -2.11, 0], [0, 0, -1.78]]}]}, "measured": ["Measured on ZnIn2S4 (phase not stated): electronic permittivity 6 (in the basal plane, 300 K, uniaxial (non-spinel) modification, infrared).", "Measured on ZnIn2S4 (R3m): refractive index 2.5 (single crystal, at 480 nm, interference fringes at 10 micrometre wavelength)."], "ground_state": {"method": "r²SCAN+rVV10", "program": "dft", "energy_above_hull_meV_per_atom": 83, "magnetic_order": "none"}, "notes_on_the_results": {"notes": ["The DFT code puts the error of ε∞ from its k-points at 0.11, or 1.9% of its mean, which is within the 5% that we allow.", "Where the gap without exact exchange is narrow or closed, as it is here, HSE06's electronic permittivity can be far off.", "The remaining notes are on the crystal's structure and ground state.", "The crystal's relaxation moved far from the starting structure.", "The crystal lies 83 meV per atom above another structure of this formula, one from the Materials Project in space group Fd-3m.", "At its size, the gap in r²SCAN+rVV10 is typically 20 to 40% too narrow, by our tests, and can be under half the real one."]}, "run_times": {"this_property": ["HSE06 single point (14 atoms, 36 k-points): 23 s on 16 vCPUs (Intel Xeon).", "HSE06 DFPT permittivity and Born charges with their ground state (14 atoms, 36 k-points, 288-point k-mesh for the field's response in a reduced basis, 9-point k-mesh for the exact exchange in that response): 27 min on 32 vCPUs (Intel Xeon).", "Together these used 14 vCPU-hours."]}}